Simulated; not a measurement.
{"material": "amorphous Mg₂Nb₂O₇ on 4H-SiC", "family": "amorphous insulators on GaN and silicon carbide", "design": {"channel": "4H-SiC", "host": "Mg", "guest": "Nb", "share": 0.5, "nitrogen": 0}, "what": "one periodic stack of amorphous Mg₂Nb₂O₇ and 4H-SiC(0001), with two interfaces", "formula": "Mg18Nb18C120H24O75Si120", "method": "Quenched from the melt with the learned potential PET-MAD, and partly relaxed in r²SCAN with the channel's inner planes held. The barriers use this stack's line-up, HSE06 edges for the channel, and dielectric-dependent PBE0 edges for the vibrating glass. The channel is two mirrored halves, whose backs are capped with hydrogen and face each other across a gap.", "check_against_measurements": {"summary": "Barriers for holes were compared with 18 photoemission values from three groups, mostly of simple oxides on GaN. A change of insulator within one group's values was 0.63 eV off, against 1.03 eV for predicting no change, but among the metal oxides alone it was hardly better than predicting no change. Barriers for electrons failed the same check (1.6 eV off, no better than no change), and oxynitrides, the interface's own dipole and the other properties are unchecked.", "properties": {"barrier for holes": {"bar": "missed, with an error in a change of 0.63 eV, where 0.5 was allowed and predicting no change gives 1.03", "least_change_taken_as_resolved": "0.65 eV"}}, "failed": {"barrier for electrons": "an error in a change of 1.63 eV, against a bar of 0.50 and 1.60 for predicting no change"}}, "known_limit": "Against 12 measured cases on GaN and SiC, ten of this method's conduction edges were within about 0.8 eV, as often high as low. MgO's was about 3 eV too low, and that of an oxide of Al and Ti 1.5 eV too high. So a change in the barrier for electrons between insulators was no better than predicting none.", "caveats": ["By our own rule, a cell is partly crystallised if its cations' strongest Bragg peak is over half a perfect crystal's. Glassy ones have 0.15 to 0.4 of it, and some lie between.", "The hybrid's gaps of these glasses can miss those of real films by about 2 eV either way. Silica's is 9.9 eV against a measured 8.9 (Afanas'ev and Stesmans, 2000), and MgO's barriers on GaN are 2.3 eV for holes and 0.1 for electrons, against a measured 1.2 and 2.8 (Supardan and colleagues, 2019)."], "quench_ps": 13.8, "partly_crystallised": false, "strongest_bragg_peak_of_the_cations": 0.407, "barriers_ev": {"electrons": -0.347, "holes": 2.889}, "r2scan_gap_at_one_k_point_ev": 1.53, "largest_force_left_ev_angstrom": 0.062, "structure_from_learned_potential": {"lattice_angstrom": [[9.228, 5.328, 0.0], [-9.228, 5.328, 0.0], [0.0, 0.0, 46.212]], "sites_fractional": [["Si", 0.0036, 0.5049, 0.5923], ["Si", 0.1669, 0.833, 0.5925], ["Si", 0.996, 0.0002, 0.5933], ["Si", 0.165, 0.3354, 0.5933], ["Si", 0.3325, 0.6701, 0.5931], ["Si", 0.3339, 0.1678, 0.5923], ["Si", 0.5016, 0.5008, 0.5941], ["Si", 0.6663, 0.8351, 0.594], ["Si", 0.4998, 0.0036, 0.5925], ["Si", 0.6686, 0.3343, 0.5946], ["Si", 0.8356, 0.6687, 0.5932], ["Si", 0.8315, 0.1642, 0.5931], ["C", 0.1681, 0.6692, 0.5785], ["C", 0.3322, 0.0008, 0.5792], ["C", 0.1655, 0.1677, 0.5801], ["C", 0.3344, 0.5023, 0.5804], ["C", 0.5003, 0.8355, 0.5799], ["C", 0.5008, 0.3343, 0.5796], ["C", 0.6669, 0.6681, 0.5803], ["C", 0.8313, 0.9993, 0.579], ["C", 0.6673, 0.1678, 0.5798], ["C", 0.835, 0.5016, 0.5796], ["C", 0.0014, 0.8358, 0.5796], ["C", 0.9984, 0.334, 0.5798], ["Si", 0.1668, 0.6671, 0.5381], ["Si", 0.333, 0.0001, 0.5383], ["Si", 0.1664, 0.1668, 0.5388], ["Si", 0.3337, 0.5004, 0.539], ["Si", 0.5002, 0.8337, 0.5388], ["Si", 0.5003, 0.3337, 0.5389], ["Si", 0.6665, 0.6668, 0.5391], ["Si", 0.8327, 0.9996, 0.5385], ["Si", 0.6669, 0.1671, 0.5388], ["Si", 0.8334, 0.5001, 0.5388], ["Si", 0.0001, 0.8337, 0.5387], ["Si", 0.9994, 0.3333, 0.5387], ["C", 0.1667, 0.5, 0.525], ["C", 0.3333, 0.8333, 0.525], ["C", 0.1667, 1.0, 0.525], ["C", 0.3333, 0.3333, 0.525], ["C", 0.5, 0.6667, 0.525], ["C", 0.5, 0.1667, 0.525], ["C", 0.6667, 0.5, 0.525], ["C", 0.8333, 0.8333, 0.525], ["C", 0.6667, 1.0, 0.525], ["C", 0.8333, 0.3333, 0.525], ["C", 0.0, 0.6667, 0.525], ["C", 0.0, 0.1667, 0.525], ["Si", 0.1667, 0.5, 0.484], ["Si", 0.3333, 0.8333, 0.484], ["Si", 0.1667, 1.0, 0.484], ["Si", 0.3333, 0.3333, 0.484], ["Si", 0.5, 0.6667, 0.484], ["Si", 0.5, 0.1667, 0.484], ["Si", 0.6667, 0.5, 0.484], ["Si", 0.8333, 0.8333, 0.484], ["Si", 0.6667, 1.0, 0.484], ["Si", 0.8333, 0.3333, 0.484], ["Si", 0.0, 0.6667, 0.484], ["Si", 0.0, 0.1667, 0.484], ["C", 0.1667, 0.6667, 0.4704], ["C", 0.3333, 0.0, 0.4704], ["C", 0.1667, 0.1667, 0.4704], ["C", 0.3333, 0.5, 0.4704], ["C", 0.5, 0.8333, 0.4704], ["C", 0.5, 0.3333, 0.4704], ["C", 0.6667, 0.6667, 0.4704], ["C", 0.8333, 0.0, 0.4704], ["C", 0.6667, 0.1667, 0.4704], ["C", 0.8333, 0.5, 0.4704], ["C", 0.0, 0.8333, 0.4704], ["C", 0.0, 0.3333, 0.4704], ["Si", 0.1667, 0.6667, 0.4295], ["Si", 0.3333, 0.0, 0.4295], ["Si", 0.1667, 0.1667, 0.4295], ["Si", 0.3333, 0.5, 0.4295], ["Si", 0.5, 0.8333, 0.4295], ["Si", 0.5, 0.3333, 0.4295], ["Si", 0.6667, 0.6667, 0.4295], ["Si", 0.8333, 0.0, 0.4295], ["Si", 0.6667, 0.1667, 0.4295], ["Si", 0.8333, 0.5, 0.4295], ["Si", 0.0, 0.8333, 0.4295], ["Si", 0.0, 0.3333, 0.4295], ["C", 1.0, 0.5, 0.4161], ["C", 0.1667, 0.8333, 0.4161], ["C", 0.0, 0.0, 0.4161], ["C", 0.1667, 0.3333, 0.4161], ["C", 0.3333, 0.6667, 0.4161], ["C", 0.3333, 0.1667, 0.4161], ["C", 0.5, 0.5, 0.4161], ["C", 0.6667, 0.8333, 0.4161], ["C", 0.5, 1.0, 0.4161], ["C", 0.6667, 0.3333, 0.4161], ["C", 0.8333, 0.6667, 0.4161], ["C", 0.8333, 0.1667, 0.4161], ["Si", 1.0, 0.5, 0.3751], ["Si", 0.1667, 0.8333, 0.3751], ["Si", 0.0, 0.0, 0.3751], ["Si", 0.1667, 0.3333, 0.3751], ["Si", 0.3333, 0.6667, 0.3751], ["Si", 0.3333, 0.1667, 0.3751], ["Si", 0.5, 0.5, 0.3751], ["Si", 0.6667, 0.8333, 0.3751], ["Si", 0.5, 1.0, 0.3751], ["Si", 0.6667, 0.3333, 0.3751], ["Si", 0.8333, 0.6667, 0.3751], ["Si", 0.8333, 0.1667, 0.3751], ["C", 0.1667, 0.6667, 0.3614], ["C", 0.3333, 0.0, 0.3614], ["C", 0.1667, 0.1667, 0.3614], ["C", 0.3333, 0.5, 0.3614], ["C", 0.5, 0.8333, 0.3614], ["C", 0.5, 0.3333, 0.3614], ["C", 0.6667, 0.6667, 0.3614], ["C", 0.8333, 0.0, 0.3614], ["C", 0.6667, 0.1667, 0.3614], ["C", 0.8333, 0.5, 0.3614], ["C", 0.0, 0.8333, 0.3614], ["C", 0.0, 0.3333, 0.3614], ["H", 0.1667, 0.6667, 0.3383], ["H", 0.3333, 0.0, 0.3383], ["H", 0.1667, 0.1667, 0.3383], ["H", 0.3333, 0.5, 0.3383], ["H", 0.5, 0.8333, 0.3383], ["H", 0.5, 0.3333, 0.3383], ["H", 0.6667, 0.6667, 0.3383], ["H", 0.8333, 0.0, 0.3383], ["H", 0.6667, 0.1667, 0.3383], ["H", 0.8333, 0.5, 0.3383], ["H", 0.0, 0.8333, 0.3383], ["H", 0.0, 0.3333, 0.3383], ["Si", 0.9995, 0.5003, 0.9995], ["Si", 0.1679, 0.8366, 0.0001], ["Si", 0.0003, 0.0017, 0.0], ["Si", 0.1675, 0.3346, 1.0], ["Si", 0.336, 0.6692, 0.9988], ["Si", 0.3326, 0.1647, 0.0001], ["Si", 0.5001, 0.4991, 0.9995], ["Si", 0.6649, 0.8335, 0.9998], ["Si", 0.5024, 0.9997, 0.9983], ["Si", 0.6675, 0.3327, 0.0012], ["Si", 0.8356, 0.6678, 0.9998], ["Si", 0.8335, 0.1685, 0.0002], ["C", 0.1667, 0.6677, 0.0127], ["C", 0.3351, 0.0005, 0.0133], ["C", 0.167, 0.1676, 0.0138], ["C", 0.3339, 0.5008, 0.0133], ["C", 0.4999, 0.8334, 0.0139], ["C", 0.4996, 0.3321, 0.0133], ["C", 0.6675, 0.6665, 0.0133], ["C", 0.8336, 0.0016, 0.0131], ["C", 0.6676, 0.1667, 0.0138], ["C", 0.8343, 0.5008, 0.0138], ["C", 0.0006, 0.8355, 0.0137], ["C", 0.0007, 0.3346, 0.0135], ["Si", 0.1668, 0.6669, 0.054], ["Si", 0.3339, 0.9999, 0.0542], ["Si", 0.1667, 0.1668, 0.0545], ["Si", 0.3336, 0.5005, 0.0541], ["Si", 0.4997, 0.8332, 0.0542], ["Si", 0.4997, 0.333, 0.0543], ["Si", 0.6665, 0.6665, 0.0541], ["Si", 0.8332, 0.0003, 0.0542], ["Si", 0.6667, 0.1662, 0.0544], ["Si", 0.8337, 0.5003, 0.0545], ["Si", 0.0, 0.8338, 0.0544], ["Si", 0.0001, 0.3337, 0.0544], ["C", 0.1667, 0.5, 0.068], ["C", 0.3333, 0.8333, 0.068], ["C", 0.1667, 1.0, 0.068], ["C", 0.3333, 0.3333, 0.068], ["C", 0.5, 0.6667, 0.068], ["C", 0.5, 0.1667, 0.068], ["C", 0.6667, 0.5, 0.068], ["C", 0.8333, 0.8333, 0.068], ["C", 0.6667, 1.0, 0.068], ["C", 0.8333, 0.3333, 0.068], ["C", 0.0, 0.6667, 0.068], ["C", 0.0, 0.1667, 0.068], ["Si", 0.1667, 0.5, 0.109], ["Si", 0.3333, 0.8333, 0.109], ["Si", 0.1667, 1.0, 0.109], ["Si", 0.3333, 0.3333, 0.109], ["Si", 0.5, 0.6667, 0.109], ["Si", 0.5, 0.1667, 0.109], ["Si", 0.6667, 0.5, 0.109], ["Si", 0.8333, 0.8333, 0.109], ["Si", 0.6667, 1.0, 0.109], ["Si", 0.8333, 0.3333, 0.109], ["Si", 0.0, 0.6667, 0.109], ["Si", 0.0, 0.1667, 0.109], ["C", 0.1667, 0.6667, 0.1226], ["C", 0.3333, 0.0, 0.1226], ["C", 0.1667, 0.1667, 0.1226], ["C", 0.3333, 0.5, 0.1226], ["C", 0.5, 0.8333, 0.1226], ["C", 0.5, 0.3333, 0.1226], ["C", 0.6667, 0.6667, 0.1226], ["C", 0.8333, 0.0, 0.1226], ["C", 0.6667, 0.1667, 0.1226], ["C", 0.8333, 0.5, 0.1226], ["C", 0.0, 0.8333, 0.1226], ["C", 0.0, 0.3333, 0.1226], ["Si", 0.1667, 0.6667, 0.1635], ["Si", 0.3333, 0.0, 0.1635], ["Si", 0.1667, 0.1667, 0.1635], ["Si", 0.3333, 0.5, 0.1635], ["Si", 0.5, 0.8333, 0.1635], ["Si", 0.5, 0.3333, 0.1635], ["Si", 0.6667, 0.6667, 0.1635], ["Si", 0.8333, 0.0, 0.1635], ["Si", 0.6667, 0.1667, 0.1635], ["Si", 0.8333, 0.5, 0.1635], ["Si", 0.0, 0.8333, 0.1635], ["Si", 0.0, 0.3333, 0.1635], ["C", 1.0, 0.5, 0.177], ["C", 0.1667, 0.8333, 0.177], ["C", 0.0, 0.0, 0.177], ["C", 0.1667, 0.3333, 0.177], ["C", 0.3333, 0.6667, 0.177], ["C", 0.3333, 0.1667, 0.177], ["C", 0.5, 0.5, 0.177], ["C", 0.6667, 0.8333, 0.177], ["C", 0.5, 1.0, 0.177], ["C", 0.6667, 0.3333, 0.177], ["C", 0.8333, 0.6667, 0.177], ["C", 0.8333, 0.1667, 0.177], ["Si", 1.0, 0.5, 0.2179], ["Si", 0.1667, 0.8333, 0.2179], ["Si", 0.0, 0.0, 0.2179], ["Si", 0.1667, 0.3333, 0.2179], ["Si", 0.3333, 0.6667, 0.2179], ["Si", 0.3333, 0.1667, 0.2179], ["Si", 0.5, 0.5, 0.2179], ["Si", 0.6667, 0.8333, 0.2179], ["Si", 0.5, 1.0, 0.2179], ["Si", 0.6667, 0.3333, 0.2179], ["Si", 0.8333, 0.6667, 0.2179], ["Si", 0.8333, 0.1667, 0.2179], ["C", 0.1667, 0.6667, 0.2316], ["C", 0.3333, 0.0, 0.2316], ["C", 0.1667, 0.1667, 0.2316], ["C", 0.3333, 0.5, 0.2316], ["C", 0.5, 0.8333, 0.2316], ["C", 0.5, 0.3333, 0.2316], ["C", 0.6667, 0.6667, 0.2316], ["C", 0.8333, 0.0, 0.2316], ["C", 0.6667, 0.1667, 0.2316], ["C", 0.8333, 0.5, 0.2316], ["C", 0.0, 0.8333, 0.2316], ["C", 0.0, 0.3333, 0.2316], ["H", 0.1667, 0.6667, 0.2547], ["H", 0.3333, 0.0, 0.2547], ["H", 0.1667, 0.1667, 0.2547], ["H", 0.3333, 0.5, 0.2547], ["H", 0.5, 0.8333, 0.2547], ["H", 0.5, 0.3333, 0.2547], ["H", 0.6667, 0.6667, 0.2547], ["H", 0.8333, 0.0, 0.2547], ["H", 0.6667, 0.1667, 0.2547], ["H", 0.8333, 0.5, 0.2547], ["H", 0.0, 0.8333, 0.2547], ["H", 0.0, 0.3333, 0.2547], ["O", 0.8397, 0.4856, 0.9157], ["O", 0.5047, 0.3703, 0.9032], ["O", 0.4154, 0.5535, 0.8531], ["O", 0.4874, 0.0125, 0.6279], ["Nb", 0.975, 0.1441, 0.9345], ["O", 0.8402, 0.6684, 0.9645], ["Mg", 0.111, 0.2336, 0.7077], ["Nb", 0.5648, 0.4657, 0.7691], ["O", 0.3271, 0.6833, 0.6285], ["O", 0.9751, 0.9875, 0.6286], ["O", 0.4263, 0.4172, 0.7393], ["Mg", 0.6831, 0.5054, 0.6477], ["O", 0.8635, 0.8626, 0.6796], ["O", 0.1753, 0.9939, 0.6721], ["O", 0.8402, 0.0135, 0.914], ["Nb", 0.8782, 0.4747, 0.7042], ["Mg", 0.6132, 0.0879, 0.7046], ["O", 0.5627, 0.2435, 0.8477], ["O", 0.1188, 0.4665, 0.8486], ["Nb", 0.3774, 0.8628, 0.7569], ["O", 0.8557, 0.4245, 0.8602], ["Mg", 0.3885, 0.2507, 0.7131], ["O", 0.9646, 0.1659, 0.678], ["O", 0.3365, 0.6706, 0.9635], ["O", 0.7621, 0.285, 0.7096], ["O", 0.5509, 0.9942, 0.7423], ["Mg", 0.1805, 0.5101, 0.9411], ["O", 0.9767, 0.321, 0.9181], ["O", 0.2968, 0.6107, 0.6807], ["O", 0.0184, 0.468, 0.6792], ["Mg", 0.6742, 0.6687, 0.9478], ["O", 0.1666, 0.3349, 0.9643], ["O", 0.3308, 0.0174, 0.912], ["O", 0.502, 0.4931, 0.9642], ["Nb", 0.1223, 0.9142, 0.7121], ["O", 0.7552, 0.5364, 0.6876], ["O", 0.5554, 0.6621, 0.705], ["O", 0.0582, 0.7232, 0.6826], ["O", 0.1812, 0.1055, 0.7231], ["Mg", 0.7558, 0.7005, 0.71], ["O", 0.166, 0.8269, 0.6287], ["O", 0.1574, 0.8446, 0.9645], ["O", 0.319, 0.1585, 0.9645], ["O", 0.5112, 0.9978, 0.964], ["O", 0.4411, 0.5151, 0.7995], ["Mg", 0.9244, 0.665, 0.7667], ["Mg", 0.5711, 0.1758, 0.8062], ["O", 0.1084, 0.4442, 0.7947], ["Mg", 0.133, 0.5296, 0.7548], ["O", 0.7896, 0.2927, 0.8063], ["Mg", 0.9915, 0.3231, 0.6491], ["Nb", 0.1808, 0.9984, 0.9352], ["O", 0.8423, 0.1807, 0.9639], ["O", 0.2294, 0.8159, 0.8545], ["O", 0.3177, 0.3563, 0.688], ["Nb", 0.2583, 0.8222, 0.8947], ["Nb", 0.2797, 0.5307, 0.8193], ["O", 0.6637, 0.2204, 0.9054], ["Mg", 0.9953, 0.8339, 0.6501], ["Mg", 0.0197, 0.4634, 0.8863], ["O", 0.3482, 0.6786, 0.7456], ["Nb", 0.3617, 0.0308, 0.6564], ["O", 0.0651, 0.8333, 0.9129], ["Mg", 0.4918, 0.7989, 0.657], ["Mg", 0.9895, 0.6595, 0.9395], ["O", 0.4678, 0.1493, 0.6875], ["Nb", 0.4714, 0.5256, 0.8923], ["Nb", 0.6167, 0.6254, 0.8298], ["O", 0.841, 0.6712, 0.6283], ["O", 0.966, 0.539, 0.7405], ["O", 0.3345, 0.1654, 0.6286], ["O", 0.5033, 0.4927, 0.6298], ["O", 0.1678, 0.4094, 0.7287], ["O", 0.9555, 0.8069, 0.733], ["O", 0.6727, 0.3407, 0.6291], ["O", 0.9953, 0.4971, 0.9636], ["O", 0.4022, 0.9706, 0.795], ["Nb", 0.9481, 0.4418, 0.822], ["O", 0.2812, 0.9095, 0.7267], ["O", 0.6795, 0.3287, 0.9655], ["Nb", 0.6564, 0.3572, 0.8775], ["O", 0.6605, 0.8272, 0.9649], ["O", 0.8376, 0.1556, 0.6286], ["O", 0.3053, 0.4629, 0.9134], ["O", 0.1641, 0.7606, 0.7728], ["Nb", 0.7933, 0.3173, 0.9358], ["Nb", 0.1643, 0.6576, 0.6587], ["O", 0.7232, 0.5672, 0.7454], ["O", 0.6633, 0.8448, 0.6297], ["O", 0.1282, 0.9487, 0.8133], ["O", 0.1531, 0.1527, 0.9196], ["O", 0.1386, 0.6311, 0.9108], ["O", 0.0056, 0.0115, 0.9641], ["O", 0.986, 0.6232, 0.8105], ["O", 0.1626, 0.3369, 0.6286], ["O", 0.5987, 0.6852, 0.911], ["O", 0.6567, 0.9678, 0.6785], ["Mg", 0.3373, 0.3318, 0.9425], ["O", 0.5413, 0.2909, 0.777], ["Nb", 0.2018, 0.8383, 0.8124], ["Nb", 0.8255, 0.9946, 0.6595], ["Nb", 0.3607, 0.535, 0.711], ["O", 0.6574, 0.5425, 0.8636], ["O", 0.6887, 0.8087, 0.8321], ["O", 0.0296, 0.5176, 0.6279], ["O", 0.423, 0.8262, 0.903], ["Mg", 0.3245, 0.3363, 0.6466], ["Mg", 0.5092, 0.8415, 0.9422], ["O", 0.3385, 0.8542, 0.671], ["O", 0.7158, 0.5925, 0.7998], ["O", 0.3331, 0.71, 0.8113]]}, "structure_after_r2scan": {"lattice_angstrom": [[9.228, 5.328, 0.0], [-9.228, 5.328, 0.0], [0.0, 0.0, 46.212]], "sites_fractional": [["Si", 0.0031, 0.5046, 0.5924], ["Si", 0.166, 0.8321, 0.5924], ["Si", 0.9952, 0.9988, 0.5931], ["Si", 0.1639, 0.3344, 0.5932], ["Si", 0.331, 0.6685, 0.5929], ["Si", 0.3336, 0.1676, 0.592], ["Si", 0.5009, 0.4998, 0.5939], ["Si", 0.6674, 0.8348, 0.5932], ["Si", 0.4988, 0.0025, 0.5924], ["Si", 0.6681, 0.3328, 0.5943], ["Si", 0.8344, 0.6674, 0.593], ["Si", 0.8309, 0.1628, 0.593], ["C", 0.1672, 0.6685, 0.5785], ["C", 0.3316, 0.0001, 0.5793], ["C", 0.1648, 0.1668, 0.5802], ["C", 0.3334, 0.5013, 0.5804], ["C", 0.4996, 0.8345, 0.5799], ["C", 0.5005, 0.3336, 0.5795], ["C", 0.6663, 0.6672, 0.5801], ["C", 0.8319, 0.9992, 0.5787], ["C", 0.6665, 0.1663, 0.5798], ["C", 0.8344, 0.5007, 0.5797], ["C", 0.0007, 0.8348, 0.5796], ["C", 0.9976, 0.3336, 0.5799], ["Si", 0.1666, 0.667, 0.5381], ["Si", 0.3329, 0.9999, 0.5383], ["Si", 0.1661, 0.1666, 0.5388], ["Si", 0.3336, 0.5003, 0.539], ["Si", 0.5001, 0.8334, 0.5387], ["Si", 0.5003, 0.3335, 0.5388], ["Si", 0.6663, 0.6665, 0.5389], ["Si", 0.8329, 0.9996, 0.5383], ["Si", 0.6667, 0.1667, 0.5388], ["Si", 0.8334, 0.4998, 0.5388], ["Si", 0.0001, 0.8335, 0.5386], ["Si", 0.9992, 0.3333, 0.5387], ["C", 0.1667, 0.5, 0.525], ["C", 0.3333, 0.8333, 0.525], ["C", 0.1667, 1.0, 0.525], ["C", 0.3333, 0.3333, 0.525], ["C", 0.5, 0.6667, 0.525], ["C", 0.5, 0.1667, 0.525], ["C", 0.6667, 0.5, 0.525], ["C", 0.8333, 0.8333, 0.525], ["C", 0.6667, 1.0, 0.525], ["C", 0.8333, 0.3333, 0.525], ["C", 0.0, 0.6667, 0.525], ["C", 0.0, 0.1667, 0.525], ["Si", 0.1667, 0.5, 0.484], ["Si", 0.3333, 0.8333, 0.484], ["Si", 0.1667, 1.0, 0.484], ["Si", 0.3333, 0.3333, 0.484], ["Si", 0.5, 0.6667, 0.484], ["Si", 0.5, 0.1667, 0.484], ["Si", 0.6667, 0.5, 0.484], ["Si", 0.8333, 0.8333, 0.484], ["Si", 0.6667, 1.0, 0.484], ["Si", 0.8333, 0.3333, 0.484], ["Si", 0.0, 0.6667, 0.484], ["Si", 0.0, 0.1667, 0.484], ["C", 0.1667, 0.6667, 0.4704], ["C", 0.3333, 0.0, 0.4704], ["C", 0.1667, 0.1667, 0.4704], ["C", 0.3333, 0.5, 0.4704], ["C", 0.5, 0.8333, 0.4704], ["C", 0.5, 0.3333, 0.4704], ["C", 0.6667, 0.6667, 0.4704], ["C", 0.8333, 0.0, 0.4704], ["C", 0.6667, 0.1667, 0.4704], ["C", 0.8333, 0.5, 0.4704], ["C", 0.0, 0.8333, 0.4704], ["C", 0.0, 0.3333, 0.4704], ["Si", 0.1667, 0.6667, 0.4295], ["Si", 0.3333, 0.0, 0.4295], ["Si", 0.1667, 0.1667, 0.4295], ["Si", 0.3333, 0.5, 0.4295], ["Si", 0.5, 0.8333, 0.4295], ["Si", 0.5, 0.3333, 0.4295], ["Si", 0.6667, 0.6667, 0.4295], ["Si", 0.8333, 0.0, 0.4295], ["Si", 0.6667, 0.1667, 0.4295], ["Si", 0.8333, 0.5, 0.4295], ["Si", 0.0, 0.8333, 0.4295], ["Si", 0.0, 0.3333, 0.4295], ["C", 1.0, 0.5, 0.4161], ["C", 0.1667, 0.8333, 0.4161], ["C", 0.0, 0.0, 0.4161], ["C", 0.1667, 0.3333, 0.4161], ["C", 0.3333, 0.6667, 0.4161], ["C", 0.3333, 0.1667, 0.4161], ["C", 0.5, 0.5, 0.4161], ["C", 0.6667, 0.8333, 0.4161], ["C", 0.5, 1.0, 0.4161], ["C", 0.6667, 0.3333, 0.4161], ["C", 0.8333, 0.6667, 0.4161], ["C", 0.8333, 0.1667, 0.4161], ["Si", 1.0, 0.5, 0.3751], ["Si", 0.1667, 0.8333, 0.3751], ["Si", 0.0, 0.0, 0.3751], ["Si", 0.1667, 0.3333, 0.3751], ["Si", 0.3333, 0.6667, 0.3751], ["Si", 0.3333, 0.1667, 0.3751], ["Si", 0.5, 0.5, 0.3751], ["Si", 0.6667, 0.8333, 0.3751], ["Si", 0.5, 1.0, 0.3751], ["Si", 0.6667, 0.3333, 0.3751], ["Si", 0.8333, 0.6667, 0.3751], ["Si", 0.8333, 0.1667, 0.3751], ["C", 0.1667, 0.6667, 0.3614], ["C", 0.3333, 0.0, 0.3614], ["C", 0.1667, 0.1667, 0.3614], ["C", 0.3333, 0.5, 0.3614], ["C", 0.5, 0.8333, 0.3614], ["C", 0.5, 0.3333, 0.3614], ["C", 0.6667, 0.6667, 0.3614], ["C", 0.8333, 0.0, 0.3614], ["C", 0.6667, 0.1667, 0.3614], ["C", 0.8333, 0.5, 0.3614], ["C", 0.0, 0.8333, 0.3614], ["C", 0.0, 0.3333, 0.3614], ["H", 0.1667, 0.6667, 0.3383], ["H", 0.3333, 0.0, 0.3383], ["H", 0.1667, 0.1667, 0.3383], ["H", 0.3333, 0.5, 0.3383], ["H", 0.5, 0.8333, 0.3383], ["H", 0.5, 0.3333, 0.3383], ["H", 0.6667, 0.6667, 0.3383], ["H", 0.8333, 0.0, 0.3383], ["H", 0.6667, 0.1667, 0.3383], ["H", 0.8333, 0.5, 0.3383], ["H", 0.0, 0.8333, 0.3383], ["H", 0.0, 0.3333, 0.3383], ["Si", 0.9989, 0.4982, 0.9998], ["Si", 0.1672, 0.8346, 0.0005], ["Si", 0.9997, 0.9993, 0.0004], ["Si", 0.167, 0.3326, 0.0003], ["Si", 0.3343, 0.6668, 0.9991], ["Si", 0.3321, 0.1624, 0.0007], ["Si", 0.4999, 0.4974, 0.9996], ["Si", 0.6636, 0.8315, 0.9996], ["Si", 0.501, 0.9989, 0.9989], ["Si", 0.6677, 0.3313, 0.0013], ["Si", 0.8353, 0.6661, 0.9998], ["Si", 0.8332, 0.1661, 0.0006], ["C", 0.1659, 0.6659, 0.0127], ["C", 0.3342, 0.9987, 0.0137], ["C", 0.1665, 0.1658, 0.0138], ["C", 0.3337, 0.4994, 0.0132], ["C", 0.4991, 0.8321, 0.0137], ["C", 0.4996, 0.3306, 0.0132], ["C", 0.6673, 0.6654, 0.013], ["C", 0.8326, 0.999, 0.013], ["C", 0.6674, 0.1653, 0.0138], ["C", 0.8339, 0.4995, 0.0137], ["C", 1.0, 0.8335, 0.0137], ["C", 0.0003, 0.3328, 0.0135], ["Si", 0.1666, 0.6665, 0.0541], ["Si", 0.3336, 0.9996, 0.0544], ["Si", 0.1666, 0.1665, 0.0545], ["Si", 0.3336, 0.5002, 0.0541], ["Si", 0.4995, 0.8328, 0.0542], ["Si", 0.4998, 0.3327, 0.0544], ["Si", 0.6665, 0.6663, 0.0541], ["Si", 0.8329, 0.9997, 0.0543], ["Si", 0.6667, 0.166, 0.0545], ["Si", 0.8336, 0.5, 0.0545], ["Si", 0.9998, 0.8334, 0.0545], ["Si", 0.0, 0.3334, 0.0544], ["C", 0.1667, 0.5, 0.068], ["C", 0.3333, 0.8333, 0.068], ["C", 0.1667, 1.0, 0.068], ["C", 0.3333, 0.3333, 0.068], ["C", 0.5, 0.6667, 0.068], ["C", 0.5, 0.1667, 0.068], ["C", 0.6667, 0.5, 0.068], ["C", 0.8333, 0.8333, 0.068], ["C", 0.6667, 1.0, 0.068], ["C", 0.8333, 0.3333, 0.068], ["C", 0.0, 0.6667, 0.068], ["C", 0.0, 0.1667, 0.068], ["Si", 0.1667, 0.5, 0.109], ["Si", 0.3333, 0.8333, 0.109], ["Si", 0.1667, 1.0, 0.109], ["Si", 0.3333, 0.3333, 0.109], ["Si", 0.5, 0.6667, 0.109], ["Si", 0.5, 0.1667, 0.109], ["Si", 0.6667, 0.5, 0.109], ["Si", 0.8333, 0.8333, 0.109], ["Si", 0.6667, 1.0, 0.109], ["Si", 0.8333, 0.3333, 0.109], ["Si", 0.0, 0.6667, 0.109], ["Si", 0.0, 0.1667, 0.109], ["C", 0.1667, 0.6667, 0.1226], ["C", 0.3333, 0.0, 0.1226], ["C", 0.1667, 0.1667, 0.1226], ["C", 0.3333, 0.5, 0.1226], ["C", 0.5, 0.8333, 0.1226], ["C", 0.5, 0.3333, 0.1226], ["C", 0.6667, 0.6667, 0.1226], ["C", 0.8333, 0.0, 0.1226], ["C", 0.6667, 0.1667, 0.1226], ["C", 0.8333, 0.5, 0.1226], ["C", 0.0, 0.8333, 0.1226], ["C", 0.0, 0.3333, 0.1226], ["Si", 0.1667, 0.6667, 0.1635], ["Si", 0.3333, 0.0, 0.1635], ["Si", 0.1667, 0.1667, 0.1635], ["Si", 0.3333, 0.5, 0.1635], ["Si", 0.5, 0.8333, 0.1635], ["Si", 0.5, 0.3333, 0.1635], ["Si", 0.6667, 0.6667, 0.1635], ["Si", 0.8333, 0.0, 0.1635], ["Si", 0.6667, 0.1667, 0.1635], ["Si", 0.8333, 0.5, 0.1635], ["Si", 0.0, 0.8333, 0.1635], ["Si", 0.0, 0.3333, 0.1635], ["C", 1.0, 0.5, 0.177], ["C", 0.1667, 0.8333, 0.177], ["C", 0.0, 0.0, 0.177], ["C", 0.1667, 0.3333, 0.177], ["C", 0.3333, 0.6667, 0.177], ["C", 0.3333, 0.1667, 0.177], ["C", 0.5, 0.5, 0.177], ["C", 0.6667, 0.8333, 0.177], ["C", 0.5, 1.0, 0.177], ["C", 0.6667, 0.3333, 0.177], ["C", 0.8333, 0.6667, 0.177], ["C", 0.8333, 0.1667, 0.177], ["Si", 1.0, 0.5, 0.2179], ["Si", 0.1667, 0.8333, 0.2179], ["Si", 0.0, 0.0, 0.2179], ["Si", 0.1667, 0.3333, 0.2179], ["Si", 0.3333, 0.6667, 0.2179], ["Si", 0.3333, 0.1667, 0.2179], ["Si", 0.5, 0.5, 0.2179], ["Si", 0.6667, 0.8333, 0.2179], ["Si", 0.5, 1.0, 0.2179], ["Si", 0.6667, 0.3333, 0.2179], ["Si", 0.8333, 0.6667, 0.2179], ["Si", 0.8333, 0.1667, 0.2179], ["C", 0.1667, 0.6667, 0.2316], ["C", 0.3333, 0.0, 0.2316], ["C", 0.1667, 0.1667, 0.2316], ["C", 0.3333, 0.5, 0.2316], ["C", 0.5, 0.8333, 0.2316], ["C", 0.5, 0.3333, 0.2316], ["C", 0.6667, 0.6667, 0.2316], ["C", 0.8333, 0.0, 0.2316], ["C", 0.6667, 0.1667, 0.2316], ["C", 0.8333, 0.5, 0.2316], ["C", 0.0, 0.8333, 0.2316], ["C", 0.0, 0.3333, 0.2316], ["H", 0.1667, 0.6667, 0.2547], ["H", 0.3333, 0.0, 0.2547], ["H", 0.1667, 0.1667, 0.2547], ["H", 0.3333, 0.5, 0.2547], ["H", 0.5, 0.8333, 0.2547], ["H", 0.5, 0.3333, 0.2547], ["H", 0.6667, 0.6667, 0.2547], ["H", 0.8333, 0.0, 0.2547], ["H", 0.6667, 0.1667, 0.2547], ["H", 0.8333, 0.5, 0.2547], ["H", 0.0, 0.8333, 0.2547], ["H", 0.0, 0.3333, 0.2547], ["O", 0.8431, 0.4764, 0.9146], ["O", 0.5072, 0.3476, 0.9019], ["O", 0.4193, 0.5236, 0.8525], ["O", 0.4839, 0.002, 0.6282], ["Nb", 0.9769, 0.1373, 0.9349], ["O", 0.8396, 0.6657, 0.9643], ["Mg", 0.0979, 0.2356, 0.7085], ["Nb", 0.554, 0.4373, 0.7677], ["O", 0.325, 0.6829, 0.6285], ["O", 0.9738, 0.984, 0.6286], ["O", 0.4101, 0.3902, 0.7396], ["Mg", 0.6823, 0.5013, 0.647], ["O", 0.8717, 0.8634, 0.6813], ["O", 0.1721, 0.992, 0.6723], ["O", 0.8454, 0.0103, 0.9133], ["Nb", 0.8741, 0.4707, 0.705], ["Mg", 0.6099, 0.0873, 0.7018], ["O", 0.5617, 0.2115, 0.8483], ["O", 0.1168, 0.4421, 0.8492], ["Nb", 0.3716, 0.8607, 0.7549], ["O", 0.8542, 0.3955, 0.8597], ["Mg", 0.3617, 0.2296, 0.7121], ["O", 0.9603, 0.165, 0.6775], ["O", 0.3331, 0.667, 0.9637], ["O", 0.7645, 0.2795, 0.7079], ["O", 0.5399, 0.993, 0.7388], ["Mg", 0.1818, 0.5042, 0.941], ["O", 0.9841, 0.3173, 0.9189], ["O", 0.2936, 0.6064, 0.6813], ["O", 0.0181, 0.4676, 0.6798], ["Mg", 0.6733, 0.6664, 0.948], ["O", 0.1671, 0.3318, 0.9645], ["O", 0.3336, 0.0126, 0.9121], ["O", 0.502, 0.4906, 0.9642], ["Nb", 0.0947, 0.9012, 0.7122], ["O", 0.7584, 0.5354, 0.6862], ["O", 0.5518, 0.648, 0.7105], ["O", 0.056, 0.7225, 0.683], ["O", 0.149, 0.0916, 0.7221], ["Mg", 0.7487, 0.6854, 0.7105], ["O", 0.1652, 0.8269, 0.6288], ["O", 0.1585, 0.8417, 0.9647], ["O", 0.3189, 0.1544, 0.9648], ["O", 0.5062, 0.9984, 0.9645], ["O", 0.4427, 0.4964, 0.7987], ["Mg", 0.8993, 0.636, 0.7681], ["Mg", 0.57, 0.1535, 0.8067], ["O", 0.1104, 0.4271, 0.795], ["Mg", 0.1361, 0.5337, 0.7569], ["O", 0.7891, 0.274, 0.8049], ["Mg", 0.9881, 0.3224, 0.6488], ["Nb", 0.1857, 0.9954, 0.9357], ["O", 0.8427, 0.1751, 0.964], ["O", 0.2273, 0.8066, 0.8547], ["O", 0.3056, 0.3502, 0.6881], ["Nb", 0.2573, 0.8157, 0.8951], ["Nb", 0.2784, 0.5061, 0.8208], ["O", 0.6716, 0.2063, 0.9066], ["Mg", 0.9932, 0.828, 0.6497], ["Mg", 0.0194, 0.4526, 0.8865], ["O", 0.3506, 0.6804, 0.744], ["Nb", 0.3514, 0.0283, 0.6561], ["O", 0.0699, 0.8283, 0.9132], ["Mg", 0.4977, 0.8362, 0.6501], ["Mg", 0.9874, 0.6539, 0.9396], ["O", 0.4604, 0.1472, 0.6869], ["Nb", 0.4795, 0.5058, 0.8919], ["Nb", 0.6189, 0.5994, 0.8281], ["O", 0.8384, 0.6689, 0.6281], ["O", 0.9638, 0.5304, 0.7411], ["O", 0.3339, 0.1651, 0.6284], ["O", 0.5025, 0.4902, 0.6296], ["O", 0.1679, 0.4104, 0.7307], ["O", 0.9351, 0.787, 0.7349], ["O", 0.672, 0.3362, 0.6289], ["O", 0.994, 0.4928, 0.9636], ["O", 0.4002, 0.9484, 0.7942], ["Nb", 0.9486, 0.4167, 0.8217], ["O", 0.2557, 0.9076, 0.7293], ["O", 0.6824, 0.3278, 0.9654], ["Nb", 0.6572, 0.3312, 0.8774], ["O", 0.6557, 0.8236, 0.9644], ["O", 0.8371, 0.1526, 0.6284], ["O", 0.3183, 0.4603, 0.9137], ["O", 0.1672, 0.7294, 0.7738], ["Nb", 0.7989, 0.3138, 0.937], ["Nb", 0.1652, 0.6548, 0.6594], ["O", 0.7098, 0.5193, 0.7422], ["O", 0.6685, 0.8477, 0.6289], ["O", 0.1203, 0.9188, 0.8095], ["O", 0.1562, 0.1483, 0.9198], ["O", 0.1393, 0.6238, 0.9105], ["O", 0.0041, 0.0068, 0.9642], ["O", 0.985, 0.5997, 0.8116], ["O", 0.1598, 0.3351, 0.6286], ["O", 0.6188, 0.6658, 0.9081], ["O", 0.6585, 0.967, 0.677], ["Mg", 0.3345, 0.3279, 0.9439], ["O", 0.527, 0.2655, 0.7792], ["Nb", 0.1972, 0.8119, 0.8124], ["Nb", 0.8289, 0.9917, 0.6592], ["Nb", 0.3553, 0.5296, 0.7117], ["O", 0.662, 0.5134, 0.8607], ["O", 0.6854, 0.7806, 0.8323], ["O", 0.03, 0.5182, 0.6282], ["O", 0.4219, 0.8198, 0.9038], ["Mg", 0.3225, 0.3388, 0.6467], ["Mg", 0.5008, 0.8405, 0.9439], ["O", 0.3361, 0.8542, 0.6715], ["O", 0.7195, 0.582, 0.7954], ["O", 0.3321, 0.6868, 0.816]]}, "definitions": "The barrier for holes is the channel's valence edge less the insulator's, and that for electrons is the insulator's conduction edge less the channel's. By our own rule, the glass's valence edge passes over one filled level for every 20 anions, which in oxides usually puts it 0.2 to 0.7 eV under the highest, and with nitrogen can put it further. Its conduction edge passes over up to as many empty levels that are spread over fewer than ten atoms.", "run_times": ["r²SCAN and HSE06 on the channel's crystal (8 atoms): 8 s on 16 vCPUs (Intel Xeon).", "melt, quench and vibrations of the glass with PET-MAD, 6 runs (110 atoms): 2,274 to 3,875 s each on 4 vCPUs (AMD EPYC).", "r²SCAN relaxation of the glass in the DFT code, 6 runs (110 atoms): 249 to 923 s each on 16 vCPUs (AMD EPYC, Intel Xeon).", "levels of the glass in the DFT code, once with HSE06 and twice with dielectric-dependent PBE0, 6 runs (110 atoms): 264 to 522 s each on 16 vCPUs (AMD EPYC, Intel Xeon).", "melt and quench of the insulator on the channel with PET-MAD, 10 runs (279 atoms): 679 to 2,061 s each on 16 vCPUs (AMD EPYC, Intel Xeon).", "r²SCAN relaxation of the stack in the DFT code, 10 runs (375 atoms): 231 to 369 s each on 16 vCPUs (AMD EPYC, Intel Xeon)."]}